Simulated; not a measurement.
{"formula": "ZnInGaO4", "space_group": "R3m", "property": "a dopant's or impurity's charge states, levels and formation energy", "of": {"defect": "As on Ga's site"}, "series": ["Guests on Ga's site in ZnInGaO4 (R3m)", "As on Ga's site in different crystals"], "results": {"r²SCAN": {"method": {"name": "r²SCAN supercell at one k-point, searched from several starting structures in PBEsol, corrected for its size, and set against HSE06's band edges, with the energies of the states that are stable or nearly so from a larger supercell of 175 atoms", "program": "VASP 6.6.1 for the supercells and the alignment of the band edges, and our DFT code for the host's permittivities, gap in HSE06 and competing phases, with our own scripts for the search, the relaxations and the size correction", "known_error": "As it's run here, against 16 measured levels of s and p elements on a site (12 in Si or Ge), this method was 0.09 eV off on average, or 7% of the gap (34% at worst), where guessing mid-gap is 31% off. That passed our mark. It gave no value for 2 more. The tests of the method as it's run here weren't blind: the calculation, and our rules for which values count, were refined after results on those cases had been seen, though nothing was fitted to them. Formation energies were checked only for 8 interstitial 3d metals in Si, and were 0.43 eV (16%) from measured ones on average, and mostly too low.", "formation_energies": "They are VASP's, all lowered by 0.04 eV, which is our DFT code's difference from it on single points at a charge of +2, each with its own elements. That is because VASP's PAW files here are lighter."}, "values": {"host_band_gap_in_HSE06_eV": 3.03, "stable_charges": null, "transition_levels": [{"charges": "+2/+1", "above_valence_band_eV": null, "below_conduction_band_eV": null}], "formation_energy_with_fermi_level_at_valence_band_top_eV": {"+2": -3.13, "+1": null}, "formation_energy_with_fermi_level_in_mid_gap_eV": -0.1, "growth_for_these_energies": {"favours_the_defect": "most", "chemical_potentials_from_elements_at_0_K_eV": {"As": -1.03, "Ga": -3.02}, "in_equilibrium_with": ["the phases into which the crystal would decompose, in its place", "solid Zn₃As₂O₆ from the Materials Project", "solid ZnO from the Materials Project", "solid ZnGa₂O₄ from the Materials Project"]}}, "bader_charges": {"method": "Bader's partition of r²SCAN's density in our DFT code, on VASP's structures and spins, in units of e. They are usually much smaller than formal charges.", "by_the_cell's_charge": {"+2": {"guest": 2.84, "atom_that_it_replaces": 1.99, "nearest_neighbours": [{"element": "O", "count": 5, "mean_charge": -1.27, "in_the_perfect_crystal": -1.33}]}, "0": {"guest": 1.85, "atom_that_it_replaces": 1.99, "nearest_neighbours": [{"element": "O", "count": 5, "mean_charge": -1.28, "in_the_perfect_crystal": -1.33}]}}}, "second_code": {"method": "Our DFT code repeated the stable states in r²SCAN as single points on VASP's structures and spins, with its own PAW files and its own energies of the elements. It then searched each for a lower electronic state, with the spin free and the atoms held. The structures, the band edges, any change in a larger supercell and any hydrogen-like estimate are taken from the first calculation, so those aren't checked.", "formation_energy_from_the_elements_in_mid_gap": {"VASP_eV": 1.92, "dft_eV": 1.88, "difference_as_percent": -2.0}, "search_by_charge": {"+2": "It found no state more than 0.05 eV lower.", "0": "It found no state more than 0.05 eV lower."}}}, "HSE06": {"method": {"name": "HSE06 supercell at one k-point, with the atoms relaxed from where r²SCAN left them after a search in PBEsol, and corrected for its size, with r²SCAN's changes of energy in a larger supercell of 175 atoms", "program": "Our DFT code, after the semilocal runs in VASP 6.6.1, with our own scripts for the search, the relaxations and the size correction", "known_error": "As it's run here, against 18 measured levels of s and p elements on a site (13 in Si or Ge), this method was 0.08 eV off on average, or 9% of the gap (36% at worst), and mostly too high, where guessing mid-gap is 32% off. That passed our mark. The tests of the method as it's run here weren't blind: the calculation, and our rules for which values count, were refined after results on those cases had been seen, though nothing was fitted to them."}, "values": {"host_band_gap_eV": 3.06, "stable_charges": null, "transition_levels": [{"charges": "+2/0", "above_valence_band_eV": null, "below_conduction_band_eV": null}]}}, "DD-RSH-CAM": {"method": {"name": "DD-RSH-CAM supercell at one k-point, with the atoms relaxed from where r²SCAN left them after a search in PBEsol, and corrected for its size, with r²SCAN's changes of energy in a larger supercell of 175 atoms", "program": "Our DFT code, after the semilocal runs in VASP 6.6.1, with our own scripts for the search, the relaxations and the size correction", "known_error": "As it's run here, against 16 measured levels of s and p elements on a site (13 in Si or Ge), this method was 0.10 eV off on average, or 10% of the gap (42% at worst), and mostly too high, where guessing mid-gap is 31% off. That passed our mark. It gave no value for 2 more. The tests of the method as it's run here weren't blind: the calculation, and our rules for which values count, were refined after results on those cases had been seen, though nothing was fitted to them."}, "values": {"host_band_gap_eV": 4.49, "stable_charges": null, "transition_levels": [{"charges": "+2/0", "above_valence_band_eV": null, "below_conduction_band_eV": null}]}}}, "agreement": "No functional gave this defect settled charges or levels, so there are none to compare.", "formation_energy_from_the_elements_in_mid_gap": {"about": "The guest comes from its element at 0 K, and any atom that it replaces returns to its own, so no compound limits their chemical potentials. The Fermi level is in the middle of HSE06's gap, and each method has its own lowest charge there. The elements have r²SCAN's structures and magnetic orders in each method, but for weak moments and moves worth under 0.05 eV, and any change that r²SCAN found in a larger supercell is added in each. Unless it's noted otherwise, the r²SCAN and rev-vdW-DF2 values are VASP's, shifted by our DFT code's difference from it on single points in r²SCAN. The HSE06 value comes from the same code and supercells as its levels, with no dispersion forces. The rev-vdW-DF2 value comes from single points in VASP on r²SCAN's structures and spins, at each charge within 0.5 eV of the lowest in r²SCAN. HSE06's and rev-vdW-DF2's formation energies haven't been checked against measurements.", "r²SCAN": {"program": "VASP, shifted towards our DFT code", "charge": 2, "energy_eV": 1.88}, "HSE06": {"program": "our DFT code", "charge": 2, "energy_eV": 1.65, "by_charge_with_fermi_level_at_valence_band_top_eV": {"+2": -1.41}}, "rev-vdW-DF2": {"program": "VASP, shifted towards our DFT code", "charge": 2, "energy_eV": 1.75}, "agreement": {"on_the_sign": "they agree", "spread_eV": 0.23, "spread_as_percent_of_the_mean_size": 13}}, "explaining_quantities": {"about": "These are for the first supercell, and the charges that came out stable, except those whose energy is only an estimate. Each functional relaxes from the last one's structure, and stops once it's predicted to gain under 8 meV more (16 in r²SCAN, after its first step), so distances may be a few hundredths of an Å off its own minimum, or still the last one's. One k-point can split bonds that should be equal, by as much as 6% for a soft centre in a narrow gap, and so a splitting of that size doesn't show a real distortion. A guest's move off its site may be false too. Orbitals are Kohn–Sham ones at the supercell's one k-point, which misses the band edges, and count from that functional's own valence-band top with no correction for the cell's charge, so they aren't transition levels. The nearest atoms needn't all be bonded.", "host_band_edges_on_r²SCAN's_structure_with_the_mean_potentials_aligned": {"r²SCAN": {"valence_band_top_eV": 0.0, "conduction_band_bottom_eV": 1.76}, "HSE06": {"valence_band_top_eV": -0.96, "conduction_band_bottom_eV": 2.07}}, "host_static_permittivity_in_r²SCAN_principal_values": [9.4, 9.4, 13.0], "r²SCAN": {"moments_and_shares": "within VASP's atomic spheres", "nearest_atoms_of_the_replaced_atom_Å": {"O": [1.91, 1.91, 1.91, 1.95, 1.97]}, "by_charge": {"+2": {"is_settled": false, "nearest_atoms_Å": {"O": [1.77, 1.77, 1.77, 1.82, 1.85]}, "guest_off_its_site_Å": 0.01, "largest_move_of_a_host_atom_Å": 0.14, "the_cell's_moment_μB": 0, "highest_filled_orbital": {"eV": -0.29, "percent_on_the_guest": 0}, "lowest_empty_orbital": {"eV": 2.32, "percent_on_the_guest": 8}}, "0": {"is_settled": false, "nearest_atoms_Å": {"O": [1.98, 1.99, 2.02, 2.02, 2.06]}, "guest_off_its_site_Å": 0.04, "largest_move_of_a_host_atom_Å": 0.15, "the_cell's_moment_μB": 0, "highest_filled_orbital": {"eV": 1.27, "percent_on_the_guest": 22}, "lowest_empty_orbital": {"eV": 3.02, "percent_on_the_guest": 5}}}}, "HSE06": {"moments_and_shares": "Hirshfeld's and Voronoi's, in our DFT code", "nearest_atoms_of_the_replaced_atom_Å": {"O": [1.91, 1.91, 1.91, 1.95, 1.97]}, "by_charge": {"+2": {"is_settled": false, "nearest_atoms_Å": {"O": [1.75, 1.75, 1.75, 1.81, 1.84]}, "guest_off_its_site_Å": 0.01, "largest_move_of_a_host_atom_Å": 0.16, "the_cell's_moment_μB": 0, "highest_filled_orbital": {"eV": -0.27, "percent_on_the_guest": 0}, "lowest_empty_orbital": {"eV": 3.69, "percent_on_the_guest": 5}}, "0": {"is_settled": false, "nearest_atoms_Å": {"O": [1.98, 2.0, 2.04, 2.05, 2.06]}, "guest_off_its_site_Å": 0.04, "largest_move_of_a_host_atom_Å": 0.17, "the_cell's_moment_μB": 0, "highest_filled_orbital": {"eV": 1.75, "percent_on_the_guest": 22}, "lowest_empty_orbital": {"eV": 4.3, "percent_on_the_guest": 3}}}}, "DD-RSH-CAM": {"moments_and_shares": "Hirshfeld's and Voronoi's, in our DFT code", "nearest_atoms_of_the_replaced_atom_Å": {"O": [1.91, 1.91, 1.91, 1.95, 1.96]}, "by_charge": {"+2": {"is_settled": false, "nearest_atoms_Å": {"O": [1.74, 1.74, 1.74, 1.8, 1.82]}, "guest_off_its_site_Å": 0.0, "largest_move_of_a_host_atom_Å": 0.17, "the_cell's_moment_μB": 0, "highest_filled_orbital": {"eV": -0.2, "percent_on_the_guest": 0}, "lowest_empty_orbital": {"eV": 5.2, "percent_on_the_guest": 3}}, "0": {"is_settled": false, "nearest_atoms_Å": {"O": [1.98, 2.0, 2.03, 2.05, 2.05]}, "guest_off_its_site_Å": 0.03, "largest_move_of_a_host_atom_Å": 0.17, "the_cell's_moment_μB": 0, "highest_filled_orbital": {"eV": 2.39, "percent_on_the_guest": 24}, "lowest_empty_orbital": {"eV": 5.79, "percent_on_the_guest": 3}}}}}, "structure": {"host": {"relaxed_in": "r²SCAN", "relaxed_by": "our DFT code", "cell": {"a": 3.311, "c": 25.765}, "sites": [["Zn", "3a", 0, 0, 0], ["In", "3a", 0, 0, 0.2157], ["Ga", "3a", 0, 0, 0.4317], ["O", "3a", 0, 0, 0.0977], ["O", "3a", 0, 0, 0.3553], ["O", "3a", 0, 0, 0.5074], ["O", "3a", 0, 0, 0.9235]], "starting_structure": "a calculated one from the Materials Project"}, "defect_in_r²SCAN": {"supercell_vectors_Å": [[-4.966, -8.601, 0.0], [4.966, -8.601, 0.0], [-1.655, -4.779, 8.588]], "the_16_nearest_atoms_from_the_guest_by_charge_Å": {"+2, not settled": [["O", -1.53, 0.88, -0.02], ["O", 1.53, 0.88, -0.01], ["O", 0.0, -1.77, -0.01], ["O", 0.0, 0.0, 1.82], ["O", 0.0, 0.0, -1.85], ["Zn", 1.68, 0.96, -2.58], ["Zn", 0.01, -1.95, -2.58], ["Zn", -1.69, 0.97, -2.6], ["Ga", -1.64, 2.9, -0.01], ["Ga", -3.33, -0.03, -0.01], ["Ga", -1.69, -2.88, -0.01], ["Ga", 1.65, 2.9, -0.01], ["Ga", 1.7, -2.88, 0.01], ["Ga", 3.34, -0.03, 0.0], ["In", 1.68, 0.97, 3.05], ["In", 0.0, -1.94, 3.05]], "0, not settled": [["O", 0.04, -1.97, -0.01], ["O", 1.75, 0.95, -0.01], ["O", -1.76, 1.0, -0.02], ["O", 0.02, -0.03, 2.02], ["O", 0.01, -0.02, -2.06], ["Zn", -1.68, 0.96, -2.54], ["Zn", 1.7, 0.94, -2.54], ["Zn", 0.03, -1.96, -2.55], ["Ga", -1.65, 2.88, 0.01], ["Ga", 1.69, 2.86, 0.02], ["Ga", -1.64, -2.9, 0.02], ["Ga", -3.33, -0.03, 0.01], ["Ga", 1.7, -2.9, 0.01], ["Ga", 3.36, -0.04, 0.01], ["In", -1.65, 0.94, 3.07], ["In", 1.69, 0.93, 3.07]]}}}, "notes": {"on all the methods": ["Charges from +2 to 0 were calculated, in a supercell of 63 atoms whose images lie 9.9 Å apart. There, at one mean-value k-point, away from Γ, VASP relaxed 24 defect structures with PBEsol, and then, with r²SCAN, the best at each charge that the defect held. A relaxation stops, often at its first step in the second functional, once it is predicted to gain under 4 meV more in the first or 8 meV in the second (16 after its first step), and that gain is counted. One that runs out of steps may have up to 50 meV left. The size correction (after Kumagai and Oba) uses a static permittivity of 9.4 to 13.0 by axis. Of the structures in PBEsol, 12 began from random distortions, at charges of +2, +1 and 0. Where PBEsol left other forms near the best there, the lowest few were relaxed in r²SCAN too. That stage found no clearly lower state that is counted.", "No run was made at a negative charge, since the search stops where PBEsol shows no level of the defect's own for more electrons, so such a state isn't ruled out.", "Only the nearest neighbours are listed, so longer bonds may be left out.", "Every value leaves out spin–orbit coupling, which in r²SCAN narrows the host's gap by 0.02 eV (1%).", "The host was relaxed with its symmetry kept. On a coarser k-mesh that both codes took, VASP's gap with the supercell's PAW files differs from our DFT code's in HSE06 by −0.051 eV (−1.7%), and in DD-RSH-CAM by −0.065 eV (−1.5%). The conduction-band bottom is set by our DFT code's gap, so depths below it from VASP's cells would change by as much against VASP's own.", "DD-RSH-CAM's share of exact exchange comes from the electronic permittivity in r²SCAN, and wasn't made self-consistent. Fitted to the screening in the random-phase approximation on r²SCAN's bands, its inverse range is 1.45 Å⁻¹.", "The search can still miss a lower structure. In 91 settled defects of a random sample, twelve further random starting structures at each charge that they held lowered the least energy at some Fermi level by over 0.1 eV in 11, in r²SCAN's first supercell. The median of those falls was 0.4 eV (17% of the gap), and the largest 1.9 eV. Counting unstable charges too, 27 of 424 states fell by over 0.1 eV. This record's values include no such further random structures.", "To scale any error here, 0.1 eV is 3.3% of this crystal's gap in HSE06. The tests and other runs of ours that the methods' notes cite mostly used earlier builds of the programs."], "on r²SCAN": ["Aligned by the mean electrostatic potential, HSE06's valence-band top lies 0.96 eV below r²SCAN's, and its conduction-band bottom 0.32 eV above r²SCAN's, whose gap is 1.76 eV with the supercell's settings. Unless it is said below, a deep level stays put while those edges move, so its depth changes by that edge's shift.", "With r²SCAN, VASP also relaxed the states that are stable or nearly so in a larger supercell, of 175 atoms whose images lie 12.8 Å apart, and corrected them likewise. That changed their energies by +0.03 eV at +2 and 0.00 eV at 0. The results include those changes, while the structures are the first cell's. Any other charge takes the change of the nearest one that was repeated. Counting from the valence-band top, the first cell alone gave (+2/0) unsettled at 2.58 eV.", "The level (+2/+1) isn't settled: at a charge of +1, the search for a trapped electron found, as its lowest, one that has at most a quarter of its orbital on any one atom, and whose depth this method can't give. Such a carrier can still be a small polaron that one atom shares with its neighbours. By r²SCAN or r²SCAN+rVV10, with the self-interaction taken out, most that we examined had over two thirds of their orbital on seven atoms. Whatever that state's energy, the charges +2 and 0 cross 2.56 eV above the valence-band top and 0.46 eV below the conduction-band bottom.", "At a charge of +2, it has 5 O at 1.77 to 1.85 Å, where Ga had 5 O at 1.91 to 1.97 Å. At a charge of 0, it has 5 O at 1.98 to 2.06 Å, where Ga had 5 O at 1.91 to 1.97 Å.", "These energies put the crystal 22 meV per atom above its competing phases of other formulas, which is within the functional's error, so it is taken as level with them, which narrows the chemical potentials' range or fixes them.", "These further numbers aren't settled. A state at a charge of +1 isn't counted, since a carrier might trap itself more deeply. If it is counted, then by r²SCAN's own states, at +2, +1 and 0, the metastable (+2/+1) lies 0.33 eV below the conduction-band bottom. At a charge of +1 the search for a trapped electron found one that is bound by 0.65 eV, but only 23% of it lies on its leading atom. The distortion that traps the electron costs 1.13 eV, so that its light would peak at 1.24 eV.", "Whether a charge more negative than +1 is stable isn't known, since that turns on an energy that this method can't give.", "These numbers aren't settled, and are only for information. The charges that came out stable are +2 and 0. With the Fermi level at the valence-band top, the formation energy came out at −0.21 eV or less at a charge of +1 and 2.00 eV at 0. A bound isn't a run's energy, but that of the next charge with a weakly bound carrier added. Counted from the valence-band top, the runs put the level (+2/0) at 2.56 eV.", "O₂ is taken as no richer than at 1000 K and 1 bar, and all else is at 0 K. With the Fermi level less than 1.56 eV above the valence-band top its energy is below zero, so it would form until it had pushed the Fermi level back.", "HSE06 often makes so wide a gap too narrow, by a few tenths of an eV or, in the widest, by over 2 eV, so levels may lie further from one edge or both than is given, and one just inside the true gap may be missed. The edges' error also passes into the formation energies of charged states, and of those with a shallow or localised carrier.", "The chemical potentials rest on energies at 0 K in r²SCAN, by our DFT code, of the elements, the host and any competing phases, each relaxed within its symmetry and searched for lower magnetic states in small cells. Those phases were picked from lists of known and predicted crystals by earlier calculations and learned potentials' estimates, so one may have been missed. Unmeasured cells that seem to be only the host with a little of the guest weren't counted.", "The formation energy depends only on the difference between the two chemical potentials, and other pairs may give the same."], "on HSE06": ["Our DFT code then relaxed the perfect cell and three of the defect's structures in HSE06, on the same lattice. The perfect cell's atoms moved by up to 0.01 Å, which gained 0.02 eV, and the defect's structures were given the same moves beforehand. The valence-band top and the gap of 3.06 eV are HSE06's by our DFT code for the crystal's own cell, whose atoms were relaxed likewise, but on a k-mesh and with its symmetry kept. That widened the gap by 0.03 eV.", "At each structure's end our DFT code searched for a lower electronic state, with the net spin free. The atoms were held in that search, so it can miss a state that is lower only once they have moved. For the states that count it found none more than 0.03 eV lower.", "With r²SCAN, VASP also relaxed the states that are stable or nearly so in a larger supercell, of 175 atoms whose images lie 12.8 Å apart, and corrected them likewise. That changed their energies by +0.03 eV at +2 and 0.00 eV at 0. HSE06 wasn't run in that cell, and its energies at those charges are given the same changes. Any other charge takes the change of the nearest one that was repeated.", "As the Fermi level rises through the gap, the defect's charge seems to go from +2 to 0. (+2/0) isn't settled: at a charge of +1, the search for a trapped electron found, as its lowest, one that has at most a quarter of its orbital on any one atom, and whose depth this method can't give. Such a carrier can still be a small polaron that one atom shares with its neighbours. By r²SCAN or r²SCAN+rVV10, with the self-interaction taken out, most that we examined had over two thirds of their orbital on seven atoms. Whatever that state's energy, the charges +2 and 0 cross 2.75 eV above the valence-band top and 0.31 eV below the conduction-band bottom. The charge of 0 may not be stable at all, since the state at a charge of +1 may lie lower. No negative state was found to be stable in the gap.", "Counting from the valence-band top, the study from r²SCAN's energies, in HSE06's gap of 3.03 eV on r²SCAN's structure, has (+2/0) unsettled at 2.56 eV. Not all of that study's levels are settled.", "At a charge of +2, it has 5 O at 1.75 to 1.84 Å, where Ga had 5 O at 1.91 to 1.97 Å. At a charge of 0, it has 5 O at 1.98 to 2.06 Å, where Ga had 5 O at 1.91 to 1.97 Å.", "The defect's own relaxation in HSE06 gained 0.02 eV at +2 and 0.02 eV at 0.", "These further numbers aren't settled. A state at a charge of +1 isn't counted, since a carrier is held only weakly or loosely, and a distortion that wasn't calculated might trap it. If it is counted, then by HSE06's own states, at +2, +1 and 0, the metastable (+2/+1) lies 0.06 eV below the conduction-band bottom, and the uncounted state at a charge of +1 misses being stable by 0.25 eV.", "HSE06 often makes so wide a gap too narrow, by a few tenths of an eV or, in the widest, by over 2 eV, so levels may lie further from one edge or both than is given, and one just inside the true gap may be missed."], "on DD-RSH-CAM": ["Our DFT code then relaxed the perfect cell and three of the defect's structures in DD-RSH-CAM, on the same lattice. The perfect cell's atoms moved by up to 0.02 Å, which gained 0.06 eV, and the defect's structures were given the same moves beforehand. The valence-band top and the gap of 4.49 eV are DD-RSH-CAM's by our DFT code for the crystal's own cell, whose atoms were relaxed likewise, but on a k-mesh and with its symmetry kept. That widened the gap by 0.06 eV. DD-RSH-CAM's share of exact exchange falls from 100% at short range to 24% at long range, which is the inverse of the crystal's electronic permittivity, and is half way between at 0.3 Å.", "At each structure's end our DFT code searched for a lower electronic state, with the net spin free. The atoms were held in that search, so it can miss a state that is lower only once they have moved. For the states that count it found none more than 0.03 eV lower.", "With r²SCAN, VASP also relaxed the states that are stable or nearly so in a larger supercell, of 175 atoms whose images lie 12.8 Å apart, and corrected them likewise. That changed their energies by +0.03 eV at +2 and 0.00 eV at 0. DD-RSH-CAM wasn't run in that cell, and its energies at those charges are given the same changes. Any other charge takes the change of the nearest one that was repeated.", "As the Fermi level rises through the gap, the defect's charge seems to go from +2 to 0. (+2/0) isn't settled: at a charge of +1, the search for a trapped electron found, as its lowest, one that has at most a quarter of its orbital on any one atom, and whose depth this method can't give. Such a carrier can still be a small polaron that one atom shares with its neighbours. By r²SCAN or r²SCAN+rVV10, with the self-interaction taken out, most that we examined had over two thirds of their orbital on seven atoms. Whatever that state's energy, the charges +2 and 0 cross 4.07 eV above the valence-band top and 0.42 eV below the conduction-band bottom. The charge of 0 may not be stable at all, since the state at a charge of +1 may lie lower. No negative state was found to be stable in the gap.", "Counting from the valence-band top, the study from r²SCAN's energies, in HSE06's gap of 3.0 eV, has (+2/0) unsettled at 2.56 eV. Not all of that study's levels are settled.", "At a charge of +2, it has 5 O at 1.74 to 1.82 Å, where Ga had 5 O at 1.91 to 1.96 Å. At a charge of 0, it has 5 O at 1.98 to 2.05 Å, where Ga had 5 O at 1.91 to 1.96 Å.", "The defect's own relaxation in DD-RSH-CAM gained 0.05 eV at +2 and 0.02 eV at 0.", "These further numbers aren't settled. A state at a charge of +1 isn't counted, since a carrier is held only weakly or loosely, and a distortion that wasn't calculated might trap it. If it is counted, then by DD-RSH-CAM's own states, at +2, +1 and 0, the metastable (+2/+1) lies 0.25 eV below the conduction-band bottom, and the uncounted state at a charge of +1 misses being stable by 0.17 eV. The energy of an electron in a wide orbital depends on the cell. At its one k-point, the perfect crystal's lowest empty level lies 1.03 eV above the conduction-band bottom, and the electron gains up to 0.48 eV by exchange with itself.", "In our tests on oxides of Zn, Cd or main-group metals, DD-RSH-CAM's gap was usually wider than the measured one, in nine of them by 0.7 eV on average. So this gap may be too wide, and levels may lie nearer one edge or both than is given."]}, "run_times": ["HSE06 single point, with a search for lower states, in our DFT code (63 atoms): 171 s on 8 vCPUs (AMD EPYC).", "HSE06 relaxation, with a search for lower states, in our DFT code (63 atoms): 124 s on 8 vCPUs (AMD EPYC).", "HSE06 band edges of the host in our DFT code (7 atoms): 11 s on 16 vCPUs (AMD EPYC).", "HSE06 relaxation of the host's own cell in our DFT code (7 atoms): 36 s on 8 vCPUs (AMD EPYC).", "HSE06 band edges of the host in our DFT code (7 atoms): 19 s on 8 vCPUs (AMD EPYC).", "HSE06 relaxation, with a search for lower states, in our DFT code, 3 runs (63 atoms): 16 to 21 s each on one H200.", "DD-RSH-CAM single point, with a search for lower states, in our DFT code (63 atoms): 296 s on 8 vCPUs (AMD EPYC).", "DD-RSH-CAM relaxation, with a search for lower states, in our DFT code (63 atoms): 214 s on 8 vCPUs (AMD EPYC).", "DD-RSH-CAM band edges of the host in our DFT code (7 atoms): 19 s on 16 vCPUs (AMD EPYC).", "DD-RSH-CAM relaxation of the host's own cell in our DFT code (7 atoms): 60 s on 8 vCPUs (AMD EPYC).", "DD-RSH-CAM band edges of the host in our DFT code (7 atoms): 63 s on 8 vCPUs (Intel Xeon).", "DD-RSH-CAM relaxation, with a search for lower states, in our DFT code, 2 runs (63 atoms): 20 to 21 s each on one H200.", "DD-RSH-CAM relaxation, with a search for lower states, in our DFT code (63 atoms): 38 s on one H100.", "HSE06 single point of a reference in our DFT code, 2 runs (2 to 4 atoms): 37 to 57 s each on 8 vCPUs (AMD EPYC).", "r²SCAN single point, with a search for lower states, in our DFT code, 3 runs (63 atoms): 27 to 40 s each on 8 vCPUs (AMD EPYC).", "r²SCAN single point of a reference in our DFT code, 2 runs (2 to 4 atoms): 4 to 6 s each on 8 vCPUs (AMD EPYC)."]}